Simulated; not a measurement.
{"formula": "Fe2Co4Ga2C", "space_group": "I4/mmm", "property": "relaxed structure and formation energy", "method": {"name": "r²SCAN", "program": "dft", "known_error": "On magnetic metals in our tests, it missed measured formation enthalpies by 0.08 eV per atom and volumes by 2% on average. Its competing phases and elements may have used any of our builds. Put on one zero, their energies agreed within 0.13 meV per atom in nine of ten, but about one magnetic run in fifty ended in another state."}, "notes": ["A learned potential took the relaxation's first steps, and DFT finished it. No distortion of lower symmetry was looked for, except any that an order of spins or orbitals brings, so the crystal may be unstable against one.", "The hull is built from a list of measured and predicted phases of these elements, in the same method. Most of those were relaxed by a learned potential and then loosely by DFT, which in a few left the potential's cell as it was.", "In our tests the cohesive energies of 22 transition metals missed by 0.4 eV per atom on average, and a compound carries its elements' errors in proportion.", "The states at the Fermi level are averaged over about 0.1 eV.", "Our list of phases has no other structure of this formula, so none was compared.", "r²SCAN puts the magnetic metals Cr, Fe and Co too low in energy beside many of their compounds, so one that has been made can seem unstable, most of all where that element is among its competing phases. In our tests, the formation energies of CoSb, Co₂P, Zr₂Co, HfCo₂, FeGe, FeSi and Cr₃Si lay about 0.1 to 0.2 eV per atom above measured ones, but those of Pt's alloys with Cr or Fe (CrPt₃, FePt, FePt₃ and Fe₃Pt) lay about as far below.", "r²SCAN can give a metal moments that are too large, or that the real one lacks, and can choose the wrong order."], "structure": {"cell": {"a": 5.444, "c": 6.679}, "sites": [["Fe", "4e", 0, 0, 0.2898], ["Co", "8h", 0.2467, 0.2467, 0], ["Ga", "4d", 0, 0.5, 0.25], ["C", "2a", 0, 0, 0]], "relaxed_in": "r²SCAN", "before_relaxation": {"source": "a calculated one from the Alexandria database", "space_group": "I4/mmm", "cell": {"a": 5.291, "c": 7.066}, "sites": [["Fe", "4e", 0, 0, 0.2721], ["Co", "8h", 0.2522, 0.2522, 0], ["Ga", "4d", 0, 0.5, 0.25], ["C", "2a", 0, 0, 0]]}}, "values": {"formation_energy_eV_per_atom": -0.083, "energy_above_hull_meV_per_atom": 141, "cohesive_energy_eV_per_atom": 4.7, "band_gap_eV": 0.0, "states_at_fermi_level_per_eV_per_atom": 0.32, "unenhanced_sommerfeld_coefficient_mJ_per_K2_per_mol_of_atoms": 0.74, "density_g_per_cm3": 8.37, "volume_Å3_per_atom": 11.0, "magnetic_order": "antiferromagnetic", "kind_of_order_is_decided_in_this_method": true, "net_moment_μB_per_formula_unit": 0.0, "dimensions_of_bonding": 3, "is_polar": false, "nearest_neighbours_Å": {"Co–C": 1.9, "Fe–C": 1.94, "Co–Ga": 2.55}, "neighbours": {"Fe": "1 C at 1.94 Å, 8 Co (4 at 2.40 and 4 at 2.71 Å), 4 Ga at 2.74 Å and 1 Fe at 2.81 Å", "Co": "1 C at 1.90 Å, 4 Fe (2 at 2.40 and 2 at 2.71 Å), 4 Ga at 2.55 Å and 4 Co (2 at 2.69 and 2 at 2.76 Å)", "Ga": "8 Co at 2.55 Å and 4 Fe at 2.74 Å [cuboctahedron]", "C": "4 Co at 1.90 Å and 2 Fe at 1.94 Å [CCo₄Fe₂ octahedron]"}, "shortest_distances_of_other_pairs_Å": {"Ga–Ga": 3.34}, "lowest_mixture_of_other_formulas": [{"formula": "Co2FeGa", "space_group": "Fm-3m", "share_of_atoms": 0.889, "formation_energy_eV_per_atom": -0.252, "structure_is_from": "the Materials Project"}, {"formula": "C", "share_of_atoms": 0.111}], "energy_above_that_mixture_meV_per_atom": 141}, "notes_on_the_results": {"notes": ["The formation energy is relative to ferromagnetic bcc Fe, ferromagnetic fcc Co (lower in r²SCAN than its usual form), α-Ga and graphite."]}, "run_times": {"relaxation_and_ground_state": ["The learned potential PET-OMat, first guess at the structure, which DFT may not use (9 atoms): 10 s on 4 vCPUs (AMD EPYC).", "r²SCAN single point, 20 runs: from 8 s (9 atoms, 5×5×5 k-mesh, spin-polarised) to 71 s (9 atoms, 432 k-points, spin-polarised, light settings) on 4 vCPUs, summing to 9.1 min.", "r²SCAN single point, 13 runs (spin-polarised): from 9 s (18 atoms, 216 k-points, light settings) to 30 s (18 atoms, 490 k-points) on 16 vCPUs, summing to 3.4 min.", "r²SCAN relaxation, 4 runs (spin-polarised): from 14 s (9 atoms, 384 k-points, 9 steps) to 64 s (18 atoms, 192 k-points, 6 steps) on 16 vCPUs, summing to 1.9 min.", "r²SCAN single point with band energies (18 atoms, 490 k-points, bands at 125 k-points, spin-polarised): 28 s on 16 vCPUs (AMD EPYC).", "Together these used 2.1 vCPU-hours."]}}